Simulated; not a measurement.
{"formula": "K3NaHf2O6", "space_group": "C2/m", "property": "band gap", "method": {"name": "HSE06, without phonons or spin–orbit coupling, but for the values that name the coupling", "program": "dft"}, "notes": ["The change that spin–orbit coupling makes to the gap is from HSE06 made self-consistent with it.", "Coordinates of k are in the reciprocal axes of the conventional cell."], "structure": {"cell": {"a": 5.687, "b": 9.85, "c": 6.431, "beta": 107.1}, "sites": [["K", "2a", 0, 0, 0], ["K", "4g", 0, 0.3439, 0], ["Na", "2d", 0, 0.5, 0.5], ["Hf", "4h", 0, 0.1671, 0.5], ["O", "4i", 0.1871, 0, 0.6826], ["O", "8j", 0.2493, 0.1884, 0.3136]], "relaxed_in": "r²SCAN", "starting_structure": "a guess, made by putting other elements into another crystal's structure, and relaxing or resizing it with learned potentials"}, "values": {"band_gap_eV": 6.13, "gap_type": "indirect, but nearly direct", "valence_top_at": "zone-boundary point k = (0, 1, 0)", "conduction_bottom_at": "Γ", "least_direct_gap_eV": 6.14, "least_direct_gap_at": "Γ", "band_gap_with_spin_orbit_eV": 6.09, "gap_type_with_spin_orbit": "direct, or nearly so", "least_direct_gap_with_spin_orbit_eV": 6.09}, "ground_state": {"method": "r²SCAN", "program": "dft", "energy_above_hull_meV_per_atom": 0, "band_gap_eV": 5.13, "band_gap_with_spin_orbit_eV": 5.1, "magnetic_order": "none"}, "notes_on_the_results": {"on_the_method": {"known_error": "In our tests on 19 crystals other than halides to which it gave over 6 eV, HSE06 missed the measured gap, mostly an edge of absorption, by 0.65 eV on average, and was usually too narrow."}}, "run_times": {"this_property": ["HSE06 single point with band energies, 2 runs (12 atoms): 11 s (3×3×3 k-mesh, bands at 2 k-points) and 14 s (30 k-points, bands at 5 k-points) on 16 vCPUs (Intel Xeon).", "HSE06+SOC single point with band energies (12 atoms, 3×3×3 k-mesh, bands at 2 k-points): 1.8 min on 16 vCPUs (Intel Xeon).", "Together these used 35 vCPU-minutes."]}}